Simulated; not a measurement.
{"formula": "Si", "crystal": "Si", "space_group": "Fd-3m", "property": "how much a point defect lowers the lattice thermal conductivity", "of": {"defect": "C between the atoms", "charge": 0, "unpaired_electrons": 0, "masses_amu": {"C": 12.0}, "1e20_per_cm3_as_percent_of_the_atoms": 0.2}, "series": ["Defects between the atoms in Si, at a charge of 0, as scatterers of heat", "C between the atoms in Si, at each charge, as a scatterer of heat", "C between the atoms in different crystals, at a charge of 0, as a scatterer of heat"], "method": {"programs": "VASP 6.6.1 for the forces, phono3py 4.13 for three-phonon scattering and the Boltzmann equation, FourPhonon 1.3 for four-phonon scattering, and our own scripts for the sum over the three lowest branches, isotope scattering (by Tamura's formula), relaxations, force constants and T-matrix", "steps": ["The defect's spin and starting structure were taken from a separate search of ours in VASP, among several structures. By that search's energies in r²SCAN, set against HSE06's band edges, this is its stable charge for Fermi levels from 0.45 to 1.05 eV above the valence-band top, in a gap of 1.14 eV.", "It was relaxed in r²SCAN in supercells of 64 and 216 sites, and from r²SCAN's structure in HSE06 and in PBEsol in 64, each at that method's own lattice constants. Since one k-point can distort a defect in the small supercell, r²SCAN relaxed it there with 4 symmetric ones, and the force that one alone then leaves was taken out of the other two methods' relaxations. Its distances and stretching constants are given for the large supercell in r²SCAN, and for the small one in the other two.", "In each of those, force constants were calculated for the guest and its first neighbours, and for any far-moved or spin-bearing atoms and their neighbours, by moves of ±0.02 Å, with symmetry used for equivalent atoms. In r²SCAN's small supercell that was done for the nearest 16 atoms, out to about the second neighbours, and every method takes the outer ones' part from there. HSE06 and PBEsol take the change from the small supercell to the large one from r²SCAN. Further out, to about 11 Å, the change in the force constants comes from the defect's strain and the pure crystal's third-order constants.", "Each phonon's rate of scattering is the T-matrix's, which holds to all orders for one defect in an endless crystal (after Mingo and others, 2010). It's averaged over the defect's orientations, multiplied by the concentration, and added to the phonon's other rates. A rate that is given for a frequency is a weighted mean over the phonons within about 12% of it, each scaled to it as the fourth power (or within about 20% and as the square, for the pure crystal's). So near a sharp resonance it can be far from the rate at that very frequency. Mass and bonds interfere, so their separate parts don't add up to the whole. A resonance here is a frequency at which one scattering channel's phase shift rises through an odd multiple of π/2, where that channel scatters as strongly as it can. It may be sharp or very broad, and is counted only if the shift goes on by at least 0.1π before it falls back. The shifts are found with the crystal's spectrum smoothed over about 0.2% of its highest frequency, so a resonance that needs a sharper feature of that spectrum, such as a flat band's edge, isn't counted. In 200 tests on coarser grids of frequencies and wavevectors, 96% gave the same result within 3%. In the others the lowest resonance moved by up to 60%, or was found on only one grid.", "The pure crystal was relaxed in each method, at 0 K and with no thermal expansion. HSE06's was relaxed in r²SCAN with the hybrid's change in the forces and stress added, as found in a supercell of 64 atoms.", "Its harmonic force constants come from moving each atom by ±0.02 Å, in r²SCAN in a supercell of 216 atoms. HSE06's and PBEsol's are those, plus the method's own difference from r²SCAN in 64 atoms. Each supercell has one k-point, away from Γ, and a cutoff of 420 eV.", "Its third- and fourth-order constants were fitted to the forces in small, randomly shaken supercells, in r²SCAN and in PBEsol. HSE06 has no fit of its own. It takes r²SCAN's, with the third order multiplied by 1.02, the ratio of the two methods' cubic forces in one shaken supercell.", "The conductivity is the lattice's alone, with three-phonon, four-phonon and natural isotope scattering, and is a mean over directions unless one is named. Relaxation times were summed over a mesh of 29,791 wavevectors, except in the three lowest branches, which our own script summed over 6,000 distinct ones that crowd towards Γ. There the three- and four-phonon rates are interpolated, with the three-phonon ones near Γ calculated on meshes two and four times as fine. For longer waves than were calculated, both are taken to fall as the square of the frequency. What the full solution of the Boltzmann equation adds to the relaxation times' result was taken from a mesh of 9,261 wavevectors, and the tunnelling between branches was added."], "known_error": "This method missed our pass mark against measurements at 300 K. For 11 impurities that give few free carriers, r²SCAN's added thermal resistivity is typically off by a factor of 1.6, either way, where the mark was 1.5. The worst three are off by 2.5 to 3, and the conductivity itself typically by 22%. Of 21 pairs of their samples that differ clearly, 15 are in the right order. A twelfth impurity gave no result. No interstitial is in that check. The change in the force constants is cut off beyond the nearest atoms, in every method alike. Against r²SCAN's own forces for a frozen sound wave, on ten dopants, that put the bonds' part of the scattering off by about 10% in the middle of the acoustic band, and by a typical factor of 1.5 (2.7 at worst) at the lowest frequencies tested, either way. Against published calculations of 12 defects, r²SCAN's added resistivity is within 40% for nine. For three shallow dopants it's about two to four times smaller than theirs, which we haven't explained."}, "results": {"r²SCAN": {"mean_conductivity_at_300_K_W_per_m_K": {"pure": 159, "1e17 per cm³": 158, "1e18 per cm³": 152, "1e19 per cm³": 124, "1e20 per cm³": 63.0, "1e21 per cm³": 19.5}, "defects_per_cm3_that_lower_it_by": {"a tenth": 3e+18, "half": 5.5e+19}, "with_1e20_defects_per_cm3": {"fall_at_300_K_percent": 60, "added_thermal_resistivity_at_300_K_m_K_per_kW": 9.6, "conductivity_at_300_K_with_part_of_the_scattering_W_per_m_K": {"the change of the bonds alone, as if the guest had no mass": 65.5}, "other_conductivities_W_per_m_K": {"at 200 K": {"pure": 285, "with_defects": 86.0}, "at 400 K": {"pure": 110, "with_defects": 51.2}, "at 600 K": {"pure": 67.1, "with_defects": 37.4}, "with boundaries that limit free paths to 20 nm, at 300 K": {"pure": 17.9, "with_defects": 13.0}, "with boundaries that limit free paths to 100 nm, at 300 K": {"pure": 46.2, "with_defects": 24.0}, "with boundaries that limit free paths to 1000 nm, at 300 K": {"pure": 95.0, "with_defects": 35.7}}, "below_which_half_of_the_heat_is_carried_by_relaxation_times_at_300_K": {"frequency_THz": {"pure": 3.1}, "free_path_nm": {"pure": 370}}, "mean_scattering_rates_of_phonons_at_300_K_per_ns": {"1 THz": {"by_the_defects": 0.58, "by_their_bonds_alone": 0.57, "in_the_pure_crystal": 0.95}, "1.5 THz": {"by_the_defects": 4.0, "by_their_bonds_alone": 3.9, "in_the_pure_crystal": 2.5}, "2 THz": {"by_the_defects": 22, "by_their_bonds_alone": 21, "in_the_pure_crystal": 5.5}, "3 THz": {"by_the_defects": 300, "by_their_bonds_alone": 240, "in_the_pure_crystal": 14}, "4 THz": {"by_the_defects": 140, "by_their_bonds_alone": 130, "in_the_pure_crystal": 41}, "6 THz": {"by_the_defects": 110, "by_their_bonds_alone": 85, "in_the_pure_crystal": 53}}}, "lowest_resonance": {"frequency_THz": 2.9}, "the_guest's_neighbours": [{"to": "1 Si", "distance_Å": 1.73, "stretching_constant_eV_per_Å2": 24.1}, {"to": "2 Si", "distance_Å": 1.81, "stretching_constant_eV_per_Å2": 15.6}], "principal_stiffnesses_against_moving_that_atom_alone_eV_per_Å2": {"C": [1.4, 30.3, 32.5]}}, "HSE06": {"mean_conductivity_at_300_K_W_per_m_K": {"pure": 167, "1e17 per cm³": 167, "1e18 per cm³": 160, "1e19 per cm³": 127, "1e20 per cm³": 63.1, "1e21 per cm³": 19.2}, "defects_per_cm3_that_lower_it_by": {"a tenth": 2.5e+18, "half": 4.9e+19}, "with_1e20_defects_per_cm3": {"fall_at_300_K_percent": 62, "added_thermal_resistivity_at_300_K_m_K_per_kW": 9.9, "conductivity_at_300_K_with_part_of_the_scattering_W_per_m_K": {"the change of the bonds alone, as if the guest had no mass": 65.3}, "other_conductivities_W_per_m_K": {"at 200 K": {"pure": 302, "with_defects": 85.4}, "at 400 K": {"pure": 116, "with_defects": 51.6}, "at 600 K": {"pure": 70.9, "with_defects": 38.1}, "with boundaries that limit free paths to 20 nm, at 300 K": {"pure": 18.1, "with_defects": 13.1}, "with boundaries that limit free paths to 100 nm, at 300 K": {"pure": 46.6, "with_defects": 24.1}, "with boundaries that limit free paths to 1000 nm, at 300 K": {"pure": 97.0, "with_defects": 35.5}}, "below_which_half_of_the_heat_is_carried_by_relaxation_times_at_300_K": {"frequency_THz": {"pure": 3.0}, "free_path_nm": {"pure": 440}}, "mean_scattering_rates_of_phonons_at_300_K_per_ns": {"1 THz": {"by_the_defects": 0.7, "by_their_bonds_alone": 0.69, "in_the_pure_crystal": 0.88}, "1.5 THz": {"by_the_defects": 4.9, "by_their_bonds_alone": 4.8, "in_the_pure_crystal": 2.3}, "2 THz": {"by_the_defects": 30, "by_their_bonds_alone": 29, "in_the_pure_crystal": 5.0}, "3 THz": {"by_the_defects": 300, "by_their_bonds_alone": 240, "in_the_pure_crystal": 13}, "4 THz": {"by_the_defects": 150, "by_their_bonds_alone": 140, "in_the_pure_crystal": 39}, "6 THz": {"by_the_defects": 110, "by_their_bonds_alone": 85, "in_the_pure_crystal": 56}}}, "lowest_resonance": {"frequency_THz": 2.8}, "the_guest's_neighbours": [{"to": "1 Si", "distance_Å": 1.73, "stretching_constant_eV_per_Å2": 25.0}, {"to": "2 Si", "distance_Å": 1.81, "stretching_constant_eV_per_Å2": 16.1}], "principal_stiffnesses_against_moving_that_atom_alone_eV_per_Å2": {"C": [1.4, 31.6, 33.1]}}, "PBEsol": {"no_result": "Relaxed in PBEsol with one k-point, it left r²SCAN's structure, so it was relaxed again with 4 symmetric ones. Its force constants, which have one k-point, then leave a distortion unstable, along which it gains under 1 meV with the symmetric ones. So that is probably the single k-point's doing, and no harmonic scattering rates can be given."}}, "agreement": "At 300 K, 1e20 of these defects per cm³ lower the mean conductivity by 60% in r²SCAN and 62% in HSE06. So the methods agree closely on the added resistivity, whose largest value is 1.03 times the smallest. The lowest resonance is at 2.9 THz in r²SCAN and 2.8 THz in HSE06.", "structure": {"host": {"cell_in_Å": {"r²SCAN": {"a": 5.44}, "HSE06": {"a": 5.432}, "PBEsol": {"a": 5.436}}, "sites_in_r²SCAN": [["Si", "8a", 0.125, 0.125, 0.125]], "origin_choice": 2, "starting_structure": "a measured one from the Crystallography Open Database"}, "the_guest's_place_in_r²SCAN_as_fractions_of_the_cell": [0.875, 0.375, 0.176], "nearby_atoms_in_r²SCAN_in_Å_from_the_guest_with_x_along_a_and_y_in_the_plane_of_a_and_b": [["C", 0.0, 0.0, 0.0], ["Si", 0.0, 0.0, 1.73], ["Si", 1.23, -1.23, -0.52], ["Si", -1.23, 1.23, -0.52], ["Si", 2.77, 0.01, -1.73], ["Si", -0.01, -2.77, -1.73], ["Si", 0.01, 2.77, -1.73], ["Si", -2.77, -0.01, -1.73], ["Si", 1.47, 1.47, 2.69], ["Si", -1.47, -1.47, 2.69], ["Si", 1.38, 1.38, -3.05], ["Si", -1.38, -1.38, -3.05], ["Si", 2.57, -2.57, 1.04], ["Si", -2.57, 2.57, 1.04], ["Si", 2.7, 2.7, 1.08], ["Si", -2.7, -2.7, 1.08]]}, "notes": {"on all the methods": ["These values are for this defect alone, spread at random, with no clusters or precipitates. The higher concentrations may be far more than the crystal can dissolve.", "Spin–orbit coupling is left out.", "In r²SCAN, the added resistivity at 1e20 per cm³ changes by 2.5% without the finest mesh of wavevectors, by relaxation times, and by 0.64% if the second neighbours' own force constants come from the strain alone.", "The pure crystal's own force constants and scattering rates were calculated once beforehand, in 83 core-hours, which the runs below leave out."], "on r²SCAN": ["The guest is held so loosely that it would move by 0.18 Å (root mean square) along its softest direction at 300 K, against 0.07 Å in the pure crystal. Harmonic force constants describe that poorly, so these values are rough.", "Left free, it lost some of the symmetry of r²SCAN's structure in the small supercell, but gained only 3 meV by that. The single k-point lacks that symmetry too and is the likely cause, so it was relaxed again with the symmetry held, and that is the structure used."], "on HSE06": ["The guest is held so loosely that it would move by 0.18 Å (root mean square) along its softest direction at 300 K, against 0.07 Å in the pure crystal. Harmonic force constants describe that poorly, so these values are rough."]}, "run_times": ["r²SCAN relaxation in VASP, 3 runs (65 to 217 atoms): 359 to 1,036 s each on 32 vCPUs (AMD EPYC).", "r²SCAN relaxation in VASP (65 atoms): 40 s on 16 vCPUs (Intel Xeon).", "r²SCAN force constants in VASP, 2 runs (65 atoms): 843 to 948 s each on 16 vCPUs (AMD EPYC, Intel Xeon).", "the change in the force constants, and the supercell's stability, 11 runs: 1 to 3 s each on 4 vCPUs (AMD EPYC, Intel Xeon).", "r²SCAN force constants in VASP, 8 runs (217 atoms): 795 to 2,139 s each on 32 vCPUs (AMD EPYC, Intel Xeon).", "the T-matrix, and the Boltzmann equation in phono3py, 2 runs: 277 to 340 s each on 16 vCPUs (AMD EPYC, Intel Xeon).", "the scattering's phase shifts, for any resonances, 2 runs: 52 to 62 s each on 16 vCPUs (AMD EPYC, Intel Xeon).", "HSE06 relaxation in VASP (65 atoms): 332 s on 16 vCPUs (AMD EPYC).", "HSE06 force constants in VASP, 3 runs (65 atoms): 458 to 2,317 s each on 16 vCPUs (AMD EPYC, Intel Xeon).", "PBEsol relaxation in VASP, 5 runs (65 atoms): 32 to 311 s each on 16 vCPUs (AMD EPYC).", "PBEsol force constants in VASP, 5 runs (65 atoms): 214 to 554 s each on 16 vCPUs (AMD EPYC).", "PBEsol relaxation in VASP, 3 runs (65 atoms): 162 to 213 s each on 32 vCPUs (AMD EPYC)."]}